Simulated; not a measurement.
{"formula": "Ni5RhPt4", "space_group": "P4/mmm", "property": "magnetic ground state among collinear orders", "method": {"name": "r²SCAN", "program": "dft", "known_error": "On metals of V to Ni other than oxides and halides in our tests, it told rightly whether a magnet has a net moment or is an antiferromagnet in 82 of 96, made strong magnets' net moments 14% too large on average, and gave moments to 13 of 22 that have no magnetic order. Its competing phases and elements may have used any of our builds. Put on one zero, their energies agreed within 0.13 meV per atom in nine of ten, but about one magnetic run in fifty ended in another state."}, "notes": ["The moments are spins alone, and a site's is that within a sphere whose radius is about 0.4 of its atom's shortest bond.", "A label such as Ni1 counts that element's sites, in the structure's order.", "The values with spin–orbit coupling rest on a further run, with no atom moved and the spins started along c. All the others leave it out.", "Moments that are too large can reverse the polarisation's sign, as they do in iron.", "In our tests r²SCAN made most magnetic metals' net moments too large, a few by over half. A weak moment can be several times too large, and even a large one may not be real.", "The magnetic orders were compared without spin–orbit coupling, which is strong on Rh, and can change which is lowest."], "caution": "Some of these results are doubtful; see the notes after them.", "structure": {"cell": {"a": 2.694, "c": 17.907}, "sites": [["Ni", "1a", 0, 0, 0], ["Ni", "2g", 0, 0, 0.201], ["Ni", "2g", 0, 0, 0.4029], ["Rh", "1d", 0.5, 0.5, 0.5], ["Pt", "2h", 0.5, 0.5, 0.1008], ["Pt", "2h", 0.5, 0.5, 0.3009]], "relaxed_in": "r²SCAN", "starting_structure": "a calculated one from the Alexandria database"}, "values": {"magnetic_order": "ferromagnetic", "kind_of_order_is_decided_in_this_method": true, "net_moment_μB_per_formula_unit": 7.01, "magnetisation_T": 0.63, "site_moments_μB": {"Ni1": 0.94, "Ni2": 0.99, "Ni3": 1.0, "Rh": 0.99, "Pt1": 0.39, "Pt2": 0.36}, "spin_polarisation_at_fermi_level_percent": -59, "with_spin_orbit": {"sizes_of_spin_moments_μB": {"Ni": 0.95, "Rh": 0.99, "Pt": 0.36}, "net_spin_moment_μB_per_formula_unit": 6.78}, "without_it_on_the_same_k_points": {"sizes_of_spin_moments_μB": {"Ni": 0.97, "Rh": 1.01, "Pt": 0.37}, "net_spin_moment_μB_per_formula_unit": 6.92}, "list_of_orders": [{"order": "parallel spins", "energy_meV_per_magnetic_atom": 0}, {"order": "spins opposed in none of the Ni1–Ni1 pairs at 2.69 Å, none of the Ni1–Ni2 pairs at 3.61 Å and all of the Ni2–Ni3 pairs at 3.62 Å (0.4 μB on only half of the Pt)", "energy_meV_per_magnetic_atom": 18.4}, {"order": "spins opposed in none of the Ni1–Ni1 pairs at 2.69 Å, all of the Ni1–Ni2 pairs at 3.61 Å and none of the Ni2–Ni3 pairs at 3.62 Å (0.4 μB on only half of the Pt)", "energy_meV_per_magnetic_atom": 21}]}, "ground_state": {"method": "r²SCAN", "program": "dft", "energy_above_hull_meV_per_atom": 14}, "notes_on_the_results": {"notes": ["By their coarse meshes of k-points, the list's energies can be several meV off.", "The polarisation is averaged over about 0.1 eV, and is negative since it favours the minority spin.", "This is the lowest state found from 50 collinear starts. The list's distances and energies, per Ni or Rh atom, are from rougher runs with fewer k-points, on the structure relaxed from parallel spins. With the two compared states relaxed and with the full k-points, the best other state lies 17.4 meV per Ni or Rh atom higher. The list leaves out further states, from +37 up."]}}